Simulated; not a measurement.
{"formula": "Na4BaSb2", "space_group": "R-3m", "property": "band gap", "method": {"name": "HSE06, without phonons or spin–orbit coupling, but for the values that name the coupling", "program": "dft", "known_error": "In our tests on 150 semiconductors to which it gave 1 to 4 eV, HSE06 missed the measured gap by 0.3 eV on average, and was up to about 1 eV too narrow in ionic ones."}, "notes": ["HSE06's band edges were sought on its k-mesh, at points where the ground state's bands lie at or near their edges, and where its own levels pointed to a narrower gap. So a place that symmetry doesn't fix is usually taken from those bands, and is only rough.", "The change that spin–orbit coupling makes to the gap is from HSE06 made self-consistent with it.", "In our tests on 16 gaps under 4 eV, HSE06 with the coupling was 0.2 eV narrower than measured on average, and it can be 1 eV narrower in an ionic crystal.", "Coordinates of k are in the reciprocal axes of the conventional cell."], "values": {"band_gap_eV": 1.42, "gap_type": "indirect, but nearly direct", "valence_top_at": "near k = (0.06, 0.05, 0)", "conduction_bottom_at": "Γ", "least_direct_gap_eV": 1.44, "least_direct_gap_at": "Γ", "band_gap_with_spin_orbit_eV": 1.26, "gap_type_with_spin_orbit": "direct, or nearly so", "least_direct_gap_with_spin_orbit_eV": 1.26}, "structure": {"cell": {"a": 5.267, "c": 27.175}, "sites": [["Na", "6c", 0, 0, 0.1376], ["Na", "6c", 0, 0, 0.418], ["Ba", "3a", 0, 0, 0], ["Sb", "6c", 0, 0, 0.2543]], "relaxed_in": "r²SCAN+rVV10", "starting_structure": "a calculated one from the Alexandria database"}, "ground_state": {"method": "r²SCAN+rVV10", "program": "dft", "energy_above_hull_meV_per_atom": 13, "band_gap_eV": 1.37, "band_gap_with_spin_orbit_eV": 1.22, "magnetic_order": "none"}, "notes_on_the_results": {"notes": ["At their nearest, the two edges' k-points lie 0.13 Å⁻¹ apart."]}, "run_times": {"this_property": ["HSE06 single point with band energies, 2 runs (7 atoms): 6 s (25 k-points, bands at 1 k-point) and 14 s (75 k-points, bands at 4 k-points) on 16 vCPUs.", "HSE06+SOC single point with band energies (7 atoms, 25 k-points, bands at 1 k-point): 27 s on 16 vCPUs (Intel Xeon 6975P-C).", "Together these used 13 vCPU-minutes."]}}